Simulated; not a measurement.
{"series": "A free film of Hf0.5Zr0.5O2 with faces that come from the fluorite cube's {100}, 6 layers of cations thick, at +1.5% biaxial strain, bare", "what_changes": "the phase and its face", "about": "These values are gathered from the members' own records, and the series may have further members that aren't given here. A pair of members is compared in the methods that have both. The methods disagree on it if two put it in opposite orders, each by more than any stated margin, and it's otherwise too close to tell if one is within that margin. Signs are counted likewise. A percentage is null where the mean size is within the margin. Agreement between methods doesn't show that they're right.", "quantities": [{"quantity": "the mean surface energy of its two faces, in J/m²", "methods_and_checks": ["Single points, in VASP unless another code is named, on r²SCAN+rVV10 structures that the learned potential PET-MAD searched, at 0 K with static nuclei. One-shot HSE06 is HSE06's energy and levels on r²SCAN+rVV10's orbitals, without self-consistency. r²SCAN+rVV10's bare surface energies, as means over Wulff shapes, against 17 measured on oxides, nearly all by calorimetry on powders: 28% off on average (our mark is 25%), and 7 are too large in size; the changes between them are 79% off (mark 50%), and 37 of 49 go the right way. This missed our marks. The measurements disagree too: monoclinic ZrO2 has 3.45 J/m² by its heat of solution (Radha et al., 2009), and 1.93 by that of adsorbing water (Drazin and Castro, 2015). r²SCAN+rVV10's shifts of the outer atoms, against 18 from diffraction on TiO2, Al2O3, MgO and ZnO: 64% off on average (our mark is 40%), and 12 are too large in size; 16 of 18 have the right sign. This missed our marks. A search with twice the effort, from another seed, found a lower form, by over 0.02 J/m², in 0 of 40 bare films that keep their phase. The largest gain was 0.00 J/m², or 0% of their mean surface energy. The records give the forms so found, but a film with no such start may have missed as much."], "members": [{"member": "antipolar orthorhombic (Pbca), (001)", "note": "A film that we count as having left this phase is 0.17 J/m² lower in r²SCAN+rVV10. Any faces with which it leaves its phase are passed over, so its faces needn't be those that it has at other thicknesses. It was cut through a plane of cations, which left at least one face grooved or stepped, with its outer plane only partly filled. Its layers here are equal groups of cations in order of their heights as cut, and one may span two planes.", "r²SCAN+rVV10": 2.014, "r²SCAN": 1.749, "PBEsol": 1.604, "LDA": 1.835, "one-shot HSE06": 1.601}, {"member": "antipolar orthorhombic (Pbca), (010)", "note": "A film that we count as having left this phase is 0.15 J/m² lower in r²SCAN+rVV10. Any faces with which it leaves its phase are passed over, so its faces needn't be those that it has at other thicknesses.", "r²SCAN+rVV10": 1.937, "r²SCAN": 1.678, "PBEsol": 1.547, "LDA": 1.768, "one-shot HSE06": 1.502}, {"member": "antipolar orthorhombic (Pbca), (100)", "note": "A film that we count as having left this phase is 0.21 J/m² lower in r²SCAN+rVV10. Any faces with which it leaves its phase are passed over, so its faces needn't be those that it has at other thicknesses.", "r²SCAN+rVV10": 2.134, "r²SCAN": 1.89, "PBEsol": 1.734, "LDA": 1.946, "one-shot HSE06": 1.75, "HSE06": 1.746}, {"member": "monoclinic (P2₁/c), (001)", "r²SCAN+rVV10": 1.959, "r²SCAN": 1.708, "PBEsol": 1.648, "LDA": 1.92, "one-shot HSE06": 1.575, "HSE06": 1.572}, {"member": "monoclinic (P2₁/c), (010)", "r²SCAN+rVV10": 1.754, "r²SCAN": 1.539, "PBEsol": 1.47, "LDA": 1.737, "one-shot HSE06": 1.454, "HSE06": 1.454}, {"member": "monoclinic (P2₁/c), (100)", "r²SCAN+rVV10": 2.002, "r²SCAN": 1.78, "PBEsol": 1.642, "LDA": 1.854, "one-shot HSE06": 1.663, "HSE06": 1.66}, {"member": "non-polar orthorhombic (Pbcn), (100)", "note": "A film that we count as having left this phase is 0.29 J/m² lower in r²SCAN+rVV10. Any faces with which it leaves its phase are passed over, so its faces needn't be those that it has at other thicknesses.", "r²SCAN+rVV10": 2.122, "r²SCAN": 1.902, "PBEsol": 1.727, "LDA": 1.918, "one-shot HSE06": 1.751, "HSE06": 1.745}, {"member": "polar orthorhombic (Pca2₁), (001)", "note": "It has left its phase, as it was cut, and its middle fits the monoclinic (P2₁/c) crystal."}, {"member": "polar orthorhombic (Pca2₁), (010)", "note": "A film that we count as having left this phase is 0.29 J/m² lower in r²SCAN+rVV10. Any faces with which it leaves its phase are passed over, so its faces needn't be those that it has at other thicknesses.", "r²SCAN+rVV10": 2.114, "r²SCAN": 1.882, "PBEsol": 1.721, "LDA": 1.929, "one-shot HSE06": 1.757, "HSE06": 1.753, "PBEsol in Quantum ESPRESSO": 1.729}, {"member": "polar orthorhombic (Pca2₁), (100)", "note": "A film that we count as having left this phase is 0.15 J/m² lower in r²SCAN+rVV10. Any faces with which it leaves its phase are passed over, so its faces needn't be those that it has at other thicknesses.", "r²SCAN+rVV10": 1.851, "r²SCAN": 1.587, "PBEsol": 1.531, "LDA": 1.806, "one-shot HSE06": 1.443, "HSE06": 1.441}, {"member": "tetragonal (P4₂/nmc), (001)", "note": "A film that we count as having left this phase is 0.19 J/m² lower in r²SCAN+rVV10. Any faces with which it leaves its phase are passed over, so its faces needn't be those that it has at other thicknesses.", "r²SCAN+rVV10": 1.659, "r²SCAN": 1.371, "PBEsol": 1.317, "LDA": 1.611, "one-shot HSE06": 1.179, "HSE06": 1.179}, {"member": "tetragonal (P4₂/nmc), (110)", "note": "It keeps its phase only while its symmetry is held.", "r²SCAN+rVV10": 2.279, "r²SCAN": 2.018, "PBEsol": 1.949, "LDA": 2.259, "one-shot HSE06": 1.914, "HSE06": 1.911}], "agreement": {"margin": 0.02, "all methods": {"on_each_member's_sign": {"agree": 11, "disagree": 0}, "on_each_pair's_order": {"agree": 45, "disagree": 3, "too_close_to_tell": 7}}, "r²SCAN against r²SCAN+rVV10": {"on_each_member's_sign": {"agree": 11, "disagree": 0}, "on_each_pair's_order": {"agree": 51, "disagree": 0, "too_close_to_tell": 4}, "mean_difference": -0.247, "mean_absolute_difference_as_percent_of_the_mean_size": 12.5, "mean_absolute_difference_in_changes_between_members_as_percent_of_their_mean_size": 12.7}, "PBEsol against r²SCAN+rVV10": {"on_each_member's_sign": {"agree": 11, "disagree": 0}, "on_each_pair's_order": {"agree": 48, "disagree": 1, "too_close_to_tell": 6}, "mean_difference": -0.358, "mean_absolute_difference_as_percent_of_the_mean_size": 18.0, "mean_absolute_difference_in_changes_between_members_as_percent_of_their_mean_size": 23.7}, "LDA against r²SCAN+rVV10": {"on_each_member's_sign": {"agree": 11, "disagree": 0}, "on_each_pair's_order": {"agree": 46, "disagree": 3, "too_close_to_tell": 6}, "mean_difference": -0.113, "mean_absolute_difference_as_percent_of_the_mean_size": 5.7, "mean_absolute_difference_in_changes_between_members_as_percent_of_their_mean_size": 41.7}, "one-shot HSE06 against r²SCAN+rVV10": {"on_each_member's_sign": {"agree": 11, "disagree": 0}, "on_each_pair's_order": {"agree": 50, "disagree": 0, "too_close_to_tell": 5}, "mean_difference": -0.385, "mean_absolute_difference_as_percent_of_the_mean_size": 19.4, "mean_absolute_difference_in_changes_between_members_as_percent_of_their_mean_size": 26.5}, "HSE06 against r²SCAN+rVV10": {"on_each_member's_sign": {"agree": 9, "disagree": 0}, "on_each_pair's_order": {"agree": 32, "disagree": 0, "too_close_to_tell": 4}, "mean_difference": -0.379, "mean_absolute_difference_as_percent_of_the_mean_size": 19.1, "mean_absolute_difference_in_changes_between_members_as_percent_of_their_mean_size": 23.1}}}, {"quantity": "the film's energy over the compound's usual crystal, in meV per cation", "methods_and_checks": ["Single points, in VASP unless another code is named, on r²SCAN+rVV10 structures that the learned potential PET-MAD searched, at 0 K with static nuclei. One-shot HSE06 is HSE06's energy and levels on r²SCAN+rVV10's orbitals, without self-consistency. r²SCAN+rVV10's bare surface energies, as means over Wulff shapes, against 17 measured on oxides, nearly all by calorimetry on powders: 28% off on average (our mark is 25%), and 7 are too large in size; the changes between them are 79% off (mark 50%), and 37 of 49 go the right way. This missed our marks. The measurements disagree too: monoclinic ZrO2 has 3.45 J/m² by its heat of solution (Radha et al., 2009), and 1.93 by that of adsorbing water (Drazin and Castro, 2015). r²SCAN+rVV10's shifts of the outer atoms, against 18 from diffraction on TiO2, Al2O3, MgO and ZnO: 64% off on average (our mark is 40%), and 12 are too large in size; 16 of 18 have the right sign. This missed our marks. A search with twice the effort, from another seed, found a lower form, by over 0.02 J/m², in 0 of 40 bare films that keep their phase. The largest gain was 0.00 J/m², or 0% of their mean surface energy. The records give the forms so found, but a film with no such start may have missed as much."], "members": [{"member": "antipolar orthorhombic (Pbca), (001)", "note": "A film that we count as having left this phase is 0.17 J/m² lower in r²SCAN+rVV10. Any faces with which it leaves its phase are passed over, so its faces needn't be those that it has at other thicknesses. It was cut through a plane of cations, which left at least one face grooved or stepped, with its outer plane only partly filled. Its layers here are equal groups of cations in order of their heights as cut, and one may span two planes.", "r²SCAN+rVV10": 611.6, "r²SCAN": 550.4, "PBEsol": 517.1, "LDA": 589.2, "one-shot HSE06": 530.6}, {"member": "antipolar orthorhombic (Pbca), (010)", "note": "A film that we count as having left this phase is 0.15 J/m² lower in r²SCAN+rVV10. Any faces with which it leaves its phase are passed over, so its faces needn't be those that it has at other thicknesses.", "r²SCAN+rVV10": 567.7, "r²SCAN": 510.2, "PBEsol": 482.7, "LDA": 547.6, "one-shot HSE06": 481.7}, {"member": "antipolar orthorhombic (Pbca), (100)", "note": "A film that we count as having left this phase is 0.21 J/m² lower in r²SCAN+rVV10. Any faces with which it leaves its phase are passed over, so its faces needn't be those that it has at other thicknesses.", "r²SCAN+rVV10": 648.1, "r²SCAN": 592.6, "PBEsol": 555.6, "LDA": 621.1, "one-shot HSE06": 575.0, "HSE06": 574.4}, {"member": "monoclinic (P2₁/c), (001)", "r²SCAN+rVV10": 579.7, "r²SCAN": 503.1, "PBEsol": 492.1, "LDA": 588.6, "one-shot HSE06": 472.7, "HSE06": 471.8}, {"member": "monoclinic (P2₁/c), (010)", "r²SCAN+rVV10": 510.0, "r²SCAN": 442.4, "PBEsol": 430.4, "LDA": 519.6, "one-shot HSE06": 419.5, "HSE06": 419.3}, {"member": "monoclinic (P2₁/c), (100)", "r²SCAN+rVV10": 607.7, "r²SCAN": 536.5, "PBEsol": 502.6, "LDA": 583.9, "one-shot HSE06": 509.1, "HSE06": 508.1}, {"member": "non-polar orthorhombic (Pbcn), (100)", "note": "A film that we count as having left this phase is 0.29 J/m² lower in r²SCAN+rVV10. Any faces with which it leaves its phase are passed over, so its faces needn't be those that it has at other thicknesses.", "r²SCAN+rVV10": 813.8, "r²SCAN": 714.6, "PBEsol": 702.8, "LDA": 822.2, "one-shot HSE06": 642.0, "HSE06": 642.2}, {"member": "polar orthorhombic (Pca2₁), (001)", "note": "It has left its phase, as it was cut, and its middle fits the monoclinic (P2₁/c) crystal.", "r²SCAN+rVV10": 580.0, "r²SCAN": 505.3, "PBEsol": 491.5, "LDA": 583.6, "one-shot HSE06": 473.7, "HSE06": 472.7}, {"member": "polar orthorhombic (Pca2₁), (010)", "note": "A film that we count as having left this phase is 0.29 J/m² lower in r²SCAN+rVV10. Any faces with which it leaves its phase are passed over, so its faces needn't be those that it has at other thicknesses.", "r²SCAN+rVV10": 659.2, "r²SCAN": 602.4, "PBEsol": 566.2, "LDA": 633.3, "one-shot HSE06": 584.5, "HSE06": 583.7}, {"member": "polar orthorhombic (Pca2₁), (100)", "note": "A film that we count as having left this phase is 0.15 J/m² lower in r²SCAN+rVV10. Any faces with which it leaves its phase are passed over, so its faces needn't be those that it has at other thicknesses.", "r²SCAN+rVV10": 565.6, "r²SCAN": 502.8, "PBEsol": 496.5, "LDA": 579.6, "one-shot HSE06": 482.3, "HSE06": 481.9}, {"member": "tetragonal (P4₂/nmc), (001)", "note": "A film that we count as having left this phase is 0.19 J/m² lower in r²SCAN+rVV10. Any faces with which it leaves its phase are passed over, so its faces needn't be those that it has at other thicknesses.", "r²SCAN+rVV10": 578.3, "r²SCAN": 510.9, "PBEsol": 499.9, "LDA": 585.1, "one-shot HSE06": 481.0, "HSE06": 479.9}, {"member": "tetragonal (P4₂/nmc), (110)", "note": "It keeps its phase only while its symmetry is held.", "r²SCAN+rVV10": 755.3, "r²SCAN": 692.7, "PBEsol": 677.9, "LDA": 767.9, "one-shot HSE06": 683.6, "HSE06": 682.2}], "agreement": {"margin": 3.0, "all methods": {"on_each_member's_sign": {"agree": 12, "disagree": 0}, "on_each_pair's_order": {"agree": 51, "disagree": 8, "too_close_to_tell": 7}}, "r²SCAN against r²SCAN+rVV10": {"on_each_member's_sign": {"agree": 12, "disagree": 0}, "on_each_pair's_order": {"agree": 57, "disagree": 2, "too_close_to_tell": 7}, "mean_difference": -67.8, "mean_absolute_difference_as_percent_of_the_mean_size": 10.9, "mean_absolute_difference_in_changes_between_members_as_percent_of_their_mean_size": 13.8}, "PBEsol against r²SCAN+rVV10": {"on_each_member's_sign": {"agree": 12, "disagree": 0}, "on_each_pair's_order": {"agree": 59, "disagree": 2, "too_close_to_tell": 5}, "mean_difference": -88.5, "mean_absolute_difference_as_percent_of_the_mean_size": 14.2, "mean_absolute_difference_in_changes_between_members_as_percent_of_their_mean_size": 14.8}, "LDA against r²SCAN+rVV10": {"on_each_member's_sign": {"agree": 12, "disagree": 0}, "on_each_pair's_order": {"agree": 58, "disagree": 1, "too_close_to_tell": 7}, "mean_difference": -4.61, "mean_absolute_difference_as_percent_of_the_mean_size": 2.4, "mean_absolute_difference_in_changes_between_members_as_percent_of_their_mean_size": 20.7}, "one-shot HSE06 against r²SCAN+rVV10": {"on_each_member's_sign": {"agree": 12, "disagree": 0}, "on_each_pair's_order": {"agree": 55, "disagree": 5, "too_close_to_tell": 6}, "mean_difference": -95.1, "mean_absolute_difference_as_percent_of_the_mean_size": 15.3, "mean_absolute_difference_in_changes_between_members_as_percent_of_their_mean_size": 28.6}, "HSE06 against r²SCAN+rVV10": {"on_each_member's_sign": {"agree": 10, "disagree": 0}, "on_each_pair's_order": {"agree": 38, "disagree": 3, "too_close_to_tell": 4}, "mean_difference": -98.2, "mean_absolute_difference_as_percent_of_the_mean_size": 15.6, "mean_absolute_difference_in_changes_between_members_as_percent_of_their_mean_size": 28.5}}}, {"quantity": "the film's gap, in eV", "methods_and_checks": ["Single points, in VASP unless another code is named, on r²SCAN+rVV10 structures that the learned potential PET-MAD searched, at 0 K with static nuclei. One-shot HSE06 is HSE06's energy and levels on r²SCAN+rVV10's orbitals, without self-consistency. The crystals' ionisation energies in HSE06, one-shot or self-consistent, against 9 from photoemission on oxides and GaN: 7% off on average (our mark is 10%), and 3 are too large in size; the changes between them are 71% off (mark 50%), and 24 of 27 go the right way. This missed our marks. A search with twice the effort, from another seed, found a lower form, by over 0.02 J/m², in 0 of 40 bare films that keep their phase. The largest gain was 0.00 J/m², or 0% of their mean surface energy. The records give the forms so found, but a film with no such start may have missed as much. One-shot gaps are wider than self-consistent ones by 10% in TiO2, 32% in CeO2, and within 5% of them in our other compounds that had both."], "members": [{"member": "antipolar orthorhombic (Pbca), (001)", "note": "A film that we count as having left this phase is 0.17 J/m² lower in r²SCAN+rVV10. Any faces with which it leaves its phase are passed over, so its faces needn't be those that it has at other thicknesses. It was cut through a plane of cations, which left at least one face grooved or stepped, with its outer plane only partly filled. Its layers here are equal groups of cations in order of their heights as cut, and one may span two planes.", "r²SCAN+rVV10": 3.81, "one-shot HSE06": 5.0}, {"member": "antipolar orthorhombic (Pbca), (010)", "note": "A film that we count as having left this phase is 0.15 J/m² lower in r²SCAN+rVV10. Any faces with which it leaves its phase are passed over, so its faces needn't be those that it has at other thicknesses.", "r²SCAN+rVV10": 3.6, "one-shot HSE06": 4.84}, {"member": "antipolar orthorhombic (Pbca), (100)", "note": "A film that we count as having left this phase is 0.21 J/m² lower in r²SCAN+rVV10. Any faces with which it leaves its phase are passed over, so its faces needn't be those that it has at other thicknesses.", "r²SCAN+rVV10": 4.05, "one-shot HSE06": 5.24, "HSE06": 5.14}, {"member": "monoclinic (P2₁/c), (001)", "r²SCAN+rVV10": 3.89, "one-shot HSE06": 5.1, "HSE06": 4.98}, {"member": "monoclinic (P2₁/c), (010)", "r²SCAN+rVV10": 4.03, "one-shot HSE06": 5.25, "HSE06": 5.15}, {"member": "monoclinic (P2₁/c), (100)", "r²SCAN+rVV10": 3.91, "one-shot HSE06": 5.08, "HSE06": 4.96}, {"member": "non-polar orthorhombic (Pbcn), (100)", "note": "A film that we count as having left this phase is 0.29 J/m² lower in r²SCAN+rVV10. Any faces with which it leaves its phase are passed over, so its faces needn't be those that it has at other thicknesses.", "r²SCAN+rVV10": 4.67, "one-shot HSE06": 5.85, "HSE06": 5.73}, {"member": "polar orthorhombic (Pca2₁), (001)", "note": "It has left its phase, as it was cut, and its middle fits the monoclinic (P2₁/c) crystal.", "r²SCAN+rVV10": 4.03, "one-shot HSE06": 5.25, "HSE06": 5.12}, {"member": "polar orthorhombic (Pca2₁), (010)", "note": "A film that we count as having left this phase is 0.29 J/m² lower in r²SCAN+rVV10. Any faces with which it leaves its phase are passed over, so its faces needn't be those that it has at other thicknesses.", "r²SCAN+rVV10": 4.08, "one-shot HSE06": 5.25, "HSE06": 5.14}, {"member": "polar orthorhombic (Pca2₁), (100)", "note": "A film that we count as having left this phase is 0.15 J/m² lower in r²SCAN+rVV10. Any faces with which it leaves its phase are passed over, so its faces needn't be those that it has at other thicknesses.", "r²SCAN+rVV10": 3.83, "one-shot HSE06": 5.07, "HSE06": 4.95}, {"member": "tetragonal (P4₂/nmc), (001)", "note": "A film that we count as having left this phase is 0.19 J/m² lower in r²SCAN+rVV10. Any faces with which it leaves its phase are passed over, so its faces needn't be those that it has at other thicknesses.", "r²SCAN+rVV10": 4.29, "one-shot HSE06": 5.55, "HSE06": 5.43}, {"member": "tetragonal (P4₂/nmc), (110)", "note": "It keeps its phase only while its symmetry is held.", "r²SCAN+rVV10": 3.63, "one-shot HSE06": 4.87, "HSE06": 4.74}], "agreement": {"margin": 0.05, "all methods": {"on_each_member's_sign": {"agree": 12, "disagree": 0}, "on_each_pair's_order": {"agree": 55, "disagree": 0, "too_close_to_tell": 11}}, "one-shot HSE06 against r²SCAN+rVV10": {"on_each_member's_sign": {"agree": 12, "disagree": 0}, "on_each_pair's_order": {"agree": 55, "disagree": 0, "too_close_to_tell": 11}, "mean_difference": 1.21, "mean_absolute_difference_as_percent_of_the_mean_size": 30.4, "mean_absolute_difference_in_changes_between_members_as_percent_of_their_mean_size": 11.3}, "HSE06 against r²SCAN+rVV10": {"on_each_member's_sign": {"agree": 10, "disagree": 0}, "on_each_pair's_order": {"agree": 36, "disagree": 0, "too_close_to_tell": 9}, "mean_difference": 1.09, "mean_absolute_difference_as_percent_of_the_mean_size": 27.0, "mean_absolute_difference_in_changes_between_members_as_percent_of_their_mean_size": 11.4}}}, {"quantity": "the crystal's ionisation energy through the film's faces, as their mean, in eV", "methods_and_checks": ["Single points, in VASP unless another code is named, on r²SCAN+rVV10 structures that the learned potential PET-MAD searched, at 0 K with static nuclei. One-shot HSE06 is HSE06's energy and levels on r²SCAN+rVV10's orbitals, without self-consistency. The crystals' ionisation energies in HSE06, one-shot or self-consistent, against 9 from photoemission on oxides and GaN: 7% off on average (our mark is 10%), and 3 are too large in size; the changes between them are 71% off (mark 50%), and 24 of 27 go the right way. This missed our marks. A search with twice the effort, from another seed, found a lower form, by over 0.02 J/m², in 0 of 40 bare films that keep their phase. The largest gain was 0.00 J/m², or 0% of their mean surface energy. The records give the forms so found, but a film with no such start may have missed as much. One-shot gaps are wider than self-consistent ones by 10% in TiO2, 32% in CeO2, and within 5% of them in our other compounds that had both."], "members": [{"member": "antipolar orthorhombic (Pbca), (001)", "note": "A film that we count as having left this phase is 0.17 J/m² lower in r²SCAN+rVV10. Any faces with which it leaves its phase are passed over, so its faces needn't be those that it has at other thicknesses. It was cut through a plane of cations, which left at least one face grooved or stepped, with its outer plane only partly filled. Its layers here are equal groups of cations in order of their heights as cut, and one may span two planes.", "r²SCAN+rVV10": 7.77, "one-shot HSE06": 8.52}, {"member": "antipolar orthorhombic (Pbca), (010)", "note": "A film that we count as having left this phase is 0.15 J/m² lower in r²SCAN+rVV10. Any faces with which it leaves its phase are passed over, so its faces needn't be those that it has at other thicknesses.", "r²SCAN+rVV10": 8.9, "one-shot HSE06": 9.65}, {"member": "antipolar orthorhombic (Pbca), (100)", "note": "A film that we count as having left this phase is 0.21 J/m² lower in r²SCAN+rVV10. Any faces with which it leaves its phase are passed over, so its faces needn't be those that it has at other thicknesses.", "r²SCAN+rVV10": 7.93, "one-shot HSE06": 8.69, "HSE06": 8.69}, {"member": "monoclinic (P2₁/c), (001)", "r²SCAN+rVV10": 7.58, "one-shot HSE06": 8.31, "HSE06": 8.28}, {"member": "monoclinic (P2₁/c), (010)", "r²SCAN+rVV10": 8.11, "one-shot HSE06": 8.84, "HSE06": 8.85}, {"member": "monoclinic (P2₁/c), (100)", "r²SCAN+rVV10": 7.89, "one-shot HSE06": 8.62, "HSE06": 8.63}, {"member": "non-polar orthorhombic (Pbcn), (100)", "note": "A film that we count as having left this phase is 0.29 J/m² lower in r²SCAN+rVV10. Any faces with which it leaves its phase are passed over, so its faces needn't be those that it has at other thicknesses.", "r²SCAN+rVV10": 7.98, "one-shot HSE06": 8.72, "HSE06": 8.72}, {"member": "polar orthorhombic (Pca2₁), (001)", "note": "It has left its phase, as it was cut, and its middle fits the monoclinic (P2₁/c) crystal."}, {"member": "polar orthorhombic (Pca2₁), (010)", "note": "A film that we count as having left this phase is 0.29 J/m² lower in r²SCAN+rVV10. Any faces with which it leaves its phase are passed over, so its faces needn't be those that it has at other thicknesses.", "r²SCAN+rVV10": 7.83, "one-shot HSE06": 8.58, "HSE06": 8.58}, {"member": "polar orthorhombic (Pca2₁), (100)", "note": "A film that we count as having left this phase is 0.15 J/m² lower in r²SCAN+rVV10. Any faces with which it leaves its phase are passed over, so its faces needn't be those that it has at other thicknesses.", "r²SCAN+rVV10": 7.78, "one-shot HSE06": 8.53, "HSE06": 8.53}, {"member": "tetragonal (P4₂/nmc), (001)", "note": "A film that we count as having left this phase is 0.19 J/m² lower in r²SCAN+rVV10. Any faces with which it leaves its phase are passed over, so its faces needn't be those that it has at other thicknesses.", "r²SCAN+rVV10": 7.92, "one-shot HSE06": 8.65, "HSE06": 8.66}, {"member": "tetragonal (P4₂/nmc), (110)", "note": "It keeps its phase only while its symmetry is held.", "r²SCAN+rVV10": 8.02, "one-shot HSE06": 8.72, "HSE06": 8.72}], "agreement": {"margin": 0.05, "all methods": {"on_each_member's_sign": {"agree": 11, "disagree": 0}, "on_each_pair's_order": {"agree": 46, "disagree": 0, "too_close_to_tell": 9}}, "one-shot HSE06 against r²SCAN+rVV10": {"on_each_member's_sign": {"agree": 11, "disagree": 0}, "on_each_pair's_order": {"agree": 46, "disagree": 0, "too_close_to_tell": 9}, "mean_difference": 0.738, "mean_absolute_difference_as_percent_of_the_mean_size": 9.3, "mean_absolute_difference_in_changes_between_members_as_percent_of_their_mean_size": 5.5}, "HSE06 against r²SCAN+rVV10": {"on_each_member's_sign": {"agree": 9, "disagree": 0}, "on_each_pair's_order": {"agree": 28, "disagree": 0, "too_close_to_tell": 8}, "mean_difference": 0.736, "mean_absolute_difference_as_percent_of_the_mean_size": 9.3, "mean_absolute_difference_in_changes_between_members_as_percent_of_their_mean_size": 12.9}}}, {"quantity": "the mean surface stress, in N/m", "methods_and_checks": ["Single points, in VASP unless another code is named, on r²SCAN+rVV10 structures that the learned potential PET-MAD searched, at 0 K with static nuclei. One-shot HSE06 is HSE06's energy and levels on r²SCAN+rVV10's orbitals, without self-consistency. It hasn't been checked against measurements. A search with twice the effort, from another seed, found a lower form, by over 0.02 J/m², in 0 of 40 bare films that keep their phase. The largest gain was 0.00 J/m², or 0% of their mean surface energy. The records give the forms so found, but a film with no such start may have missed as much."], "members": [{"member": "antipolar orthorhombic (Pbca), (001)", "note": "A film that we count as having left this phase is 0.17 J/m² lower in r²SCAN+rVV10. Any faces with which it leaves its phase are passed over, so its faces needn't be those that it has at other thicknesses. It was cut through a plane of cations, which left at least one face grooved or stepped, with its outer plane only partly filled. Its layers here are equal groups of cations in order of their heights as cut, and one may span two planes.", "r²SCAN+rVV10": -0.59}, {"member": "antipolar orthorhombic (Pbca), (010)", "note": "A film that we count as having left this phase is 0.15 J/m² lower in r²SCAN+rVV10. Any faces with which it leaves its phase are passed over, so its faces needn't be those that it has at other thicknesses.", "r²SCAN+rVV10": -3.05}, {"member": "antipolar orthorhombic (Pbca), (100)", "note": "A film that we count as having left this phase is 0.21 J/m² lower in r²SCAN+rVV10. Any faces with which it leaves its phase are passed over, so its faces needn't be those that it has at other thicknesses.", "r²SCAN+rVV10": -1.38}, {"member": "monoclinic (P2₁/c), (001)", "r²SCAN+rVV10": 2.48}, {"member": "monoclinic (P2₁/c), (010)", "r²SCAN+rVV10": 4.87}, {"member": "monoclinic (P2₁/c), (100)", "r²SCAN+rVV10": -0.2}, {"member": "non-polar orthorhombic (Pbcn), (100)", "note": "A film that we count as having left this phase is 0.29 J/m² lower in r²SCAN+rVV10. Any faces with which it leaves its phase are passed over, so its faces needn't be those that it has at other thicknesses.", "r²SCAN+rVV10": -2.62}, {"member": "polar orthorhombic (Pca2₁), (001)", "note": "It has left its phase, as it was cut, and its middle fits the monoclinic (P2₁/c) crystal."}, {"member": "polar orthorhombic (Pca2₁), (010)", "note": "A film that we count as having left this phase is 0.29 J/m² lower in r²SCAN+rVV10. Any faces with which it leaves its phase are passed over, so its faces needn't be those that it has at other thicknesses.", "r²SCAN+rVV10": -0.81}, {"member": "polar orthorhombic (Pca2₁), (100)", "note": "A film that we count as having left this phase is 0.15 J/m² lower in r²SCAN+rVV10. Any faces with which it leaves its phase are passed over, so its faces needn't be those that it has at other thicknesses.", "r²SCAN+rVV10": 1.16}, {"member": "tetragonal (P4₂/nmc), (001)", "note": "A film that we count as having left this phase is 0.19 J/m² lower in r²SCAN+rVV10. Any faces with which it leaves its phase are passed over, so its faces needn't be those that it has at other thicknesses.", "r²SCAN+rVV10": -2.26}, {"member": "tetragonal (P4₂/nmc), (110)", "note": "It keeps its phase only while its symmetry is held.", "r²SCAN+rVV10": 5.05}]}, {"quantity": "the vacuum's level beside the polarisation's negative face, over that beside its positive one, in eV", "methods_and_checks": ["Single points, in VASP unless another code is named, on r²SCAN+rVV10 structures that the learned potential PET-MAD searched, at 0 K with static nuclei. One-shot HSE06 is HSE06's energy and levels on r²SCAN+rVV10's orbitals, without self-consistency. It hasn't been checked against measurements. A search with twice the effort, from another seed, found a lower form, by over 0.02 J/m², in 0 of 40 bare films that keep their phase. The largest gain was 0.00 J/m², or 0% of their mean surface energy. The records give the forms so found, but a film with no such start may have missed as much."], "members": [{"member": "polar orthorhombic (Pca2₁), (001)", "note": "It has left its phase, as it was cut, and its middle fits the monoclinic (P2₁/c) crystal.", "r²SCAN+rVV10": 0.0, "r²SCAN": 0.0, "PBEsol": 0.0, "LDA": 0.0}, {"member": "polar orthorhombic (Pca2₁), (100)", "note": "A film that we count as having left this phase is 0.15 J/m² lower in r²SCAN+rVV10. Any faces with which it leaves its phase are passed over, so its faces needn't be those that it has at other thicknesses.", "r²SCAN+rVV10": 0.17, "r²SCAN": 0.17, "PBEsol": 0.16, "LDA": 0.16}], "agreement": {"margin": 0.05, "all methods": {"on_each_member's_sign": {"agree": 1, "disagree": 0, "too_close_to_tell": 1}, "on_each_pair's_order": {"agree": 1, "disagree": 0}}, "r²SCAN against r²SCAN+rVV10": {"on_each_member's_sign": {"agree": 1, "disagree": 0, "too_close_to_tell": 1}, "on_each_pair's_order": {"agree": 1, "disagree": 0}, "mean_difference": 0.0, "mean_absolute_difference_as_percent_of_the_mean_size": 0.0, "mean_absolute_difference_in_changes_between_members_as_percent_of_their_mean_size": 0.0}, "PBEsol against r²SCAN+rVV10": {"on_each_member's_sign": {"agree": 1, "disagree": 0, "too_close_to_tell": 1}, "on_each_pair's_order": {"agree": 1, "disagree": 0}, "mean_difference": -0.005, "mean_absolute_difference_as_percent_of_the_mean_size": 5.9, "mean_absolute_difference_in_changes_between_members_as_percent_of_their_mean_size": 5.9}, "LDA against r²SCAN+rVV10": {"on_each_member's_sign": {"agree": 1, "disagree": 0, "too_close_to_tell": 1}, "on_each_pair's_order": {"agree": 1, "disagree": 0}, "mean_difference": -0.005, "mean_absolute_difference_as_percent_of_the_mean_size": 5.9, "mean_absolute_difference_in_changes_between_members_as_percent_of_their_mean_size": 5.9}}}, {"quantity": "the polar shift in the film's middle, as a percentage of the crystal's", "methods_and_checks": ["Single points, in VASP unless another code is named, on r²SCAN+rVV10 structures that the learned potential PET-MAD searched, at 0 K with static nuclei. One-shot HSE06 is HSE06's energy and levels on r²SCAN+rVV10's orbitals, without self-consistency. It hasn't been checked against measurements. A search with twice the effort, from another seed, found a lower form, by over 0.02 J/m², in 0 of 40 bare films that keep their phase. The largest gain was 0.00 J/m², or 0% of their mean surface energy. The records give the forms so found, but a film with no such start may have missed as much."], "members": [{"member": "polar orthorhombic (Pca2₁), (001)", "note": "It has left its phase, as it was cut, and its middle fits the monoclinic (P2₁/c) crystal."}, {"member": "polar orthorhombic (Pca2₁), (010)", "note": "A film that we count as having left this phase is 0.29 J/m² lower in r²SCAN+rVV10. Any faces with which it leaves its phase are passed over, so its faces needn't be those that it has at other thicknesses.", "r²SCAN+rVV10": 107.0}, {"member": "polar orthorhombic (Pca2₁), (100)", "note": "A film that we count as having left this phase is 0.15 J/m² lower in r²SCAN+rVV10. Any faces with which it leaves its phase are passed over, so its faces needn't be those that it has at other thicknesses.", "r²SCAN+rVV10": 82.0}]}]}